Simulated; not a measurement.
{"formula": "YAgO3", "space_group": "Pbcm", "property": "spin–orbit splittings at the band edges", "method": {"name": "r²SCAN with spin–orbit coupling", "program": "dft", "known_error": "In our tests on 11 semiconductors with no atom heavier than tellurium, r²SCAN's split-off energies were typically 5% under the measured ones (in Carrier and Wei, arXiv:cond-mat/0403409), while its gaps are usually too narrow, and its spin splittings have had only one test against measurement (Sakano et al., arXiv:1205.3005)."}, "notes": ["The bands, and so the gap, were made self-consistent with spin–orbit coupling, with no atom moved.", "The crystal has an inversion, which with time reversal keeps every level twofold, so no band's spins are split.", "Coordinates of k are in the reciprocal axes of the conventional cell.", "The remaining notes are on the crystal's structure and ground state.", "In our tests on oxides and fluorides of Cu or Ag that is beyond divalent, the gap in r²SCAN was typically 45 to 65% narrower than HSE06's, which may itself be too wide."], "structure": {"cell": {"a": 3.755, "b": 12.71, "c": 5.528}, "sites": [["Y", "4d", 0.2403, 0.0769, 0.25], ["Ag", "4d", 0.434, 0.8282, 0.25], ["O", "4c", 0.2935, 0.25, 0], ["O", "8e", 0.2444, 0.576, 0.5007]], "relaxed_in": "r²SCAN", "starting_structure": "a guess, made by putting other elements into a known structure and scaling its cell"}, "values": {"r²SCAN_gap_without_the_coupling_eV": 1.8, "r²SCAN_gap_with_the_coupling_eV": 1.8, "valence_top_at": "near k = (0, 0, 0.38)", "conduction_bottom_at": "near k = (0, 0, 0.38)", "valence_spin_splitting_meV": 0, "valence_spin_splitting_coefficient_α_eV_Å": 0, "conduction_spin_splitting_meV": 0, "conduction_spin_splitting_coefficient_α_eV_Å": 0}, "ground_state": {"method": "r²SCAN", "program": "dft", "energy_above_hull_meV_per_atom": 29, "magnetic_order": "none"}, "notes_on_the_results": {"notes": ["Without the coupling, neither edge is a threefold level that lies clear of the other bands, so no split-off energy is given."]}, "run_times": {"this_property": ["r²SCAN+SOC single point with band energies (20 atoms, 32 k-points, with a search for the band edges over many further k-points): 17 s on 16 vCPUs (AMD EPYC)."]}}